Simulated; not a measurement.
{"formula": "LaTaON2", "space_group": "Fmmm", "property": "surface energy and band edges", "of": {"face": "(0 0 1)", "terminations": ["TaON, with LaN at 2.07 Å beneath it as cut", "LaN, with TaON at 2.07 Å beneath it as cut"]}, "method": {"name": "r²SCAN on a slab, with HSE06 for the band edges that are marked so", "program": "dft", "known_error": "In our tests on ten faces, ionisation energies were on average 0.4 eV off in HSE06 and 0.8 in r²SCAN, and up to 1.1 and 1.7 too low (MgO), and seven faces' affinities 0.3 and 0.4 eV off on average, and up to 0.9 and 1.2; the surface energy is untested."}, "notes": ["The band edges are the crystal's own, and leave out the face's states in the gap, which either side may hold.", "The cut breaks 12.6 La–N (2.53 to 3.23 Å), 12.6 La–O (2.60 to 3.22 Å) and 6.3 Ta–N (2.07 Å) bonds per nm², for the two new faces together.", "The slab's two sides differ, so its energy and stress are their means, and any pair of numbers is in the order of the terminations.", "The slab is bare and stoichiometric. A learned potential (PET-OMat) chose its cut and starting positions, from which r²SCAN relaxed it, with its middle held. A reconstruction may have been missed.", "The values leave out spin–orbit coupling."], "caution": "Some of these results are doubtful; see the notes after them.", "structure": {"cell": {"a": 7.911, "b": 8.031, "c": 8.268}, "sites": [["La", "8i", 0, 0, 0.2459], ["Ta", "8e", 0.25, 0.25, 0], ["O", "8h", 0, 0.3103, 0], ["N", "8f", 0.25, 0.25, 0.25], ["N", "8g", 0.1901, 0, 0]], "relaxed_in": "r²SCAN", "starting_structure": "a calculated one from the Materials Project", "slab": {"atoms": 50, "thickness_A": 20.7, "surface_cell": {"a": 5.64, "b": 5.64, "gamma": 90.9}}}, "values": {"mean_surface_energy_J_per_m2": 1.52, "ionisation_energy_eV": [5.28, 2.77], "electron_affinity_eV": [4.29, 1.78], "ionisation_energy_hse06_eV": [5.66, 3.1], "electron_affinity_hse06_eV": [4.04, 1.47], "filled_surface_states_above_valence_top_eV": 0.23, "mean_tensile_surface_stress_averaged_over_directions_N_per_m": 0.4, "outer_atoms_move_out_from_slab_middle_A": [{"N": 0.01, "Ta": -0.18, "O": -0.18}, {"La": {"least": -0.17, "greatest": -0.06}, "N": -0.02}]}, "ground_state": {"method": "r²SCAN", "program": "dft", "energy_above_hull_meV_per_atom": 50, "magnetic_order": "none"}, "notes_on_the_results": {"notes": ["The surface stress isn't converged with thickness: a thinner slab gives 0.7 N/m.", "The remaining notes are on the crystal's structure and ground state.", "The crystal's relaxation began in space group C2/m with 10 atoms in the primitive cell, and ended within 0.03 Å of the higher symmetry of space group Fmmm.", "The crystal lies 50 meV per atom above another structure of this formula, one from OQMD in space group P1.", "At its size, the gap in r²SCAN is typically 20 to 40% too narrow, by our tests, and can be under half the real one."]}, "run_times": {"this_property": ["The learned potential PET-OMat, first guess at the structure, which DFT may not use (10 atoms): 8 s on 4 vCPUs (Intel Xeon).", "The learned potential PET-OMat, screening and relaxations of candidate slabs, 3 runs (at most 128 atoms): from 49 s (1 face) to 6.4 min (12 faces) on 16 vCPUs, summing to 8.8 min.", "r²SCAN relaxation in a fixed cell, 6 runs (cell with vacuum): from 18 s (30 atoms, 9 k-points, 6 steps) to 46 s (50 atoms, 16 k-points, 6 steps) on 16 vCPUs (AMD EPYC), summing to 3.2 min.", "r²SCAN single point, 8 runs (cell with vacuum): from 12 s (40 atoms, 6 k-points) to 39 s (50 atoms, 25 k-points) on 16 vCPUs (AMD EPYC), summing to 3.0 min.", "r²SCAN single point, 7 runs: from 7 s (10 atoms, 96 k-points) to 42 s (30 atoms, 9 k-points, cell with vacuum) on 4 vCPUs (AMD EPYC), summing to 2.9 min.", "r²SCAN single point with band energies, 3 runs (cell with vacuum): from 55 s (60 atoms, 12 k-points, bands at 29 k-points) to 69 s (50 atoms, 25 k-points, bands at 38 k-points) on 16 vCPUs (AMD EPYC), summing to 3.0 min.", "r²SCAN single point with band energies, 2 runs (10 atoms, bands at 1 k-point): 5 s (60 k-points) and 6 s (5×5×5 k-mesh) on 4 vCPUs (AMD EPYC).", "HSE06 single point with band energies (10 atoms, 5×5×5 k-mesh, bands at 3 k-points): 23 s on 16 vCPUs (AMD EPYC).", "HSE06 single point, 3 runs (cell with vacuum): from 5.3 min (30 atoms, 9 k-points) to 14 min (40 atoms, 6 k-points) on 16 vCPUs (AMD EPYC), summing to 25 min.", "Together these used 12 vCPU-hours.", "These runs were for 3 cuts of its faces together."]}}